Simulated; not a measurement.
{"formula": "NaLa5S8", "space_group": "I-4", "property": "refractive index and optical absorption", "method": {"name": "r²SCAN by independent particles, moved to HSE06's gap, without excitons, local fields, phonons or spin–orbit coupling", "program": "dft", "known_error": "In our tests on 54 crystals with direct gaps over 1.2 eV, it missed the refractive index measured below the gap by 3% on average, while Abbe numbers were about a quarter too high, and absorption near the edge was often only half the measured."}, "notes": ["r²SCAN misplaces the f levels of La, so the transitions from or to them are unreliable.", "The onsets share the error of HSE06's gap. In our tests on 150 semiconductors to which it gave 1 to 4 eV, HSE06 missed the measured gap by 0.3 eV on average, and was up to about 1 eV too narrow in ionic ones.", "The remaining notes are on the crystal's structure and ground state.", "The gap in r²SCAN is typically 20 to 30% too narrow, by our tests."], "structure": {"cell": {"a": 8.756, "c": 8.751}, "sites": [["Na", "2a", 0, 0, 0], ["La", "2c", 0, 0.5, 0.25], ["La", "8g", 0.1315, 0.2521, 0.6295], ["S", "8g", 0.0728, 0.3255, 0.9507], ["S", "8g", 0.0749, 0.1812, 0.3117]], "relaxed_in": "r²SCAN", "starting_structure": "a calculated one from the Open Quantum Materials Database"}, "values": {"refractive_index_at_long_wavelengths": 2.56, "electronic_permittivity": 6.57, "refractive_index_at_589_nm": 2.74, "refractive_index_at_589_nm_by_polarisation": {"across c": 2.73, "along c": 2.76}, "birefringence_at_long_wavelengths": 0.025, "birefringence_at_589_nm": 0.026, "abbe_number": 11, "onset_of_direct_absorption_at_1_per_μm_eV": 3.1, "onset_above_band_gap_eV": 0.26, "onset_of_direct_absorption_at_10_per_μm_eV": 3.44, "direct_absorption_at_589_nm_per_μm": 0, "efficiency_of_an_ideal_solar_cell_0.5_μm_thick_by_direct_absorption_percent": 4.2}, "ground_state": {"method": "r²SCAN", "program": "dft", "energy_above_hull_meV_per_atom": 0, "magnetic_order": "none"}, "notes_on_the_results": {"notes": ["Every transition is moved up by 0.51 eV, which makes the least direct gap 2.84 eV, as in HSE06. That is also its band gap.", "The transition across r²SCAN's least direct gap, at Γ, is weak: its Kane energy 2|p|²/m is 0.37 eV, as a mean over polarisations (0.55 across c and 0.00 along c). That is summed over the 2 transitions within about 0.03 eV of the lowest. The first transition at that point whose mean Kane energy is 1 eV or more lies 0.44 eV higher.", "Some polarisation reaches 1 per μm at 3.03 eV, and at 3.20 eV all of them do, a spread of 0.17 eV. By axis, it is first reached at 3.03 eV across c and 3.20 eV along c.", "Up to 10 eV, the mean ε₂, smoothed by 0.1 eV, has a peak of 9.7 at 6.3 eV.", "Sunlight (AM1.5G) offers 2.8 mA/cm² above the band gap of 2.84 eV, of which a film 500 nm thick on a mirror, with no reflection at its front, absorbs 1.8. With only the radiative loss of a perfect absorber with that gap, a film's efficiency would be 4.2%."]}, "run_times": {"this_property": ["HSE06 single point with band energies (14 atoms, 3×3×3 k-mesh, bands at 4 k-points): 27 s on 16 vCPUs (Intel Xeon).", "r²SCAN single point with independent-particle optics (14 atoms, 4×4×4 k-mesh, 178 bands, k·p interpolation between the k-points): 2.5 min on 4 vCPUs (Intel Xeon).", "r²SCAN single point with independent-particle optics (14 atoms, 4×4×4 k-mesh, 1 k-point for the optics, 85 empty bands): 35 s on 4 vCPUs (Intel Xeon).", "Together these used 19 vCPU-minutes."]}}